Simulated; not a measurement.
{"title": "2 N (adatoms) → N₂(g), at two adatoms in neighbouring hollows (bare N and bare N) on GaN(0001) with N adatoms", "sort": "desorption of a group V dimer", "process": "epitaxy on GaN from the vapour, or its doping, pretreatment or contamination", "equation": "2 N (adatoms) → N₂(g)", "surface": "GaN(0001) with N adatoms: the face that ends in Ga, with one adatom to four top atoms. One is moved from the 2×2 pattern to the hollow beside another, at a cost that isn't counted. It is clean. The site is two adatoms in neighbouring hollows (N and N), which are bare.", "series": [{"series": "desorption of a group V dimer, as the crystal changes (reaction: 2 N (adatoms) → N₂(g); face: (0001) with N adatoms; cover of the other sites: none; at two adatoms in neighbouring hollows (bare N and bare N))", "what_changes": "the crystal", "here": "GaN"}, {"series": "desorption of a group V dimer, as the strain changes (reaction: 2 N (adatoms) → N₂(g); crystal: GaN; face: (0001) with N adatoms; cover of the other sites: none; at two adatoms in neighbouring hollows (bare N and bare N))", "what_changes": "the strain", "here": "none"}], "method": {"slab": "The slab has 8 atomic layers, and was built at the bulk's r²SCAN+rVV10 lattice constants. Its lowest two layers are held, as is the underside's ending of H on three dangling bonds in four and BF₃ on the fourth. The top's reconstruction and cover were chosen, and weren't tested against others. For this record DFT relaxed all but the 45 held atoms of the slab's 120 (Ga₄₈B₃N₅₁H₉F₉), in a periodic cell of 11.01 by 11.01 Å at 120° (1.05 nm²) that is 27.5 Å high.", "dft": "Plane-wave PAW DFT in our DFT code, with a cutoff of 570 eV (around which the plane waves fade out), a 2×2 mesh of k-points shifted from Γ by 0.5 and 0.5 of a step, Gaussian smearing of 0.02 eV and a dipole correction. Each gas is one molecule in a box, at the same cutoff. Structures were converged on r²SCAN+rVV10's own forces, to 0.03 eV/Å unless a doubt says otherwise, by our optimiser, in which a learned potential only chooses the next point. Each energy is then a single point with a search for lower electronic states, magnetic ones included. The values in HSE06-D3(BJ), rev-vdW-DF2 and RPBE are such single points on r²SCAN+rVV10's structures, and not those methods' own minima or saddles. RPBE has no dispersion term, so can put a state that dispersion binds, as it does a large adsorbed molecule, far too high.", "search": "Paths were searched with the potential PET-MAD (PET-MAD-S 1.6, learned from r²SCAN without spin), with D3(BJ) added. From 1 choice of reacting atoms it relaxed 95 poses with the bonds half made, tried to climb from 1 of them to saddles, and drove the bonds from 10 other starts, and found 8 paths, repeats included. 4 of the lowest paths were then tried in DFT. The record gives one that runs downhill from the gas if there is one, and otherwise the lowest, preferring those without side reactions. Each saddle has a negative curvature in DFT, and was followed down on both sides. A lower path, or another reaction altogether, may exist.", "zero_point_terms": "They are harmonic, from the vibrations of 16 atoms at and around the reacting bonds, with all the others held. Each is for r²SCAN+rVV10's own states, and needn't suit a method whose value is between others."}, "known_errors": ["This sort of step hasn't been checked against measurements. Where 17 of our saddles' energies from the gas were set against experiments, mostly for small molecules on silicon and metals, r²SCAN+rVV10 was off by 0.38 eV on average (70% of their mean size), and too low in 16. On the same structures the error was 0.30 eV (55%) in rev-vdW-DF2, 0.28 eV (51%) in RPBE.", "In 94 random steps of this kind, a second search with two to four times the tries found a path more than 0.1 eV lower, or one with no barrier, in 6, where barriers averaged 1.0 eV. Six slower ones hadn't ended, and neither search can find a mechanism that wasn't among its routes.", "On our structures, mostly of non-metals, VASP's single points repeated 133 of r²SCAN+rVV10's barriers to 0.008 eV on average (1% of their mean size), and 159 reaction energies to 0.012 eV (1%). A finer k-mesh moved such values by under 0.01 eV on average (under 1%), and by 0.17 eV at most.", "Energies are electronic ones, extrapolated to no smearing, with no zero-point, thermal or entropy terms and no spin–orbit coupling. They hold for this slab and coverage, and the slab's size wasn't varied for this case."], "doubts": ["Some of these results are doubtful; see the notes after them."], "reacting_bonds": {"site_and_mechanism": "the two atoms leave together", "bonds_to_form": ["N118–N120"], "bonds_to_break": ["N118–Ga6", "N118–Ga7", "N118–Ga10", "N120–Ga4", "N120–Ga6", "N120–Ga8"]}, "outcome": "Two saddles were found on the path. After that the atoms had to be dragged into the product's bonding, and fell out of it when they were let go, so the path's end is no minimum.", "values": [{"quantity": "barrier", "definition": "The energy of saddle 1 less that of the surface before the step. It's the path's largest rise from a minimum to a later saddle.", "eV": {"r²SCAN+rVV10": 2.64, "HSE06-D3(BJ)": 2.89, "rev-vdW-DF2": 2.33, "RPBE": 2.35}, "agreement": "The slab's 3 methods with dispersion span 0.56 eV, or 21% of r²SCAN+rVV10's value.", "zero_point_term_to_add_eV": {"r²SCAN+rVV10": -0.07}}, {"quantity": "reaction energy", "definition": "The energy of the products apart less that of the surface before the step. It's negative where the step releases energy. The surface after was relaxed from this path's end, and may not be in its lowest form.", "eV": {"r²SCAN+rVV10": 0.15, "HSE06-D3(BJ)": 0.13, "rev-vdW-DF2": -0.34, "RPBE": -0.81}, "agreement": "The slab's 3 methods with dispersion disagree on the sign, and span 0.49 eV, or 327% of r²SCAN+rVV10's value. RPBE, without dispersion, has the opposite sign to r²SCAN+rVV10.", "zero_point_term_to_add_eV": {"r²SCAN+rVV10": -0.08}}], "rate_constants": {"about": "log₁₀ of rates in s⁻¹ over one saddle at one site, by harmonic transition-state theory. Each takes its method's energies, and r²SCAN+rVV10's quantum vibrations of the atoms that the zero-point terms cover, with those under 50 cm⁻¹ raised to that. The spread is that of the methods with dispersion. It isn't the whole error, since tunnelling, other paths, anharmonic motion and the other atoms' entropy are left out. None is given where a barrier is too low for the theory, or from a molecule that the method binds by under 3kT. They haven't been checked against measurements, and aren't rates of growth or etching.", "tables": [{"of": "From the surface before the step over saddle 1.", "rates": [{"celsius": 700, "log10_per_second": {"r²SCAN+rVV10": 0.3, "HSE06-D3(BJ)": -1.0, "rev-vdW-DF2": 1.9, "RPBE": 1.8}, "spread_in_decades": 2.9}, {"celsius": 900, "log10_per_second": {"r²SCAN+rVV10": 2.6, "HSE06-D3(BJ)": 1.5, "rev-vdW-DF2": 3.9, "RPBE": 3.8}, "spread_in_decades": 2.4}, {"celsius": 1100, "log10_per_second": {"r²SCAN+rVV10": 4.2, "HSE06-D3(BJ)": 3.3, "rev-vdW-DF2": 5.4, "RPBE": 5.3}, "spread_in_decades": 2.1}]}]}, "notes": ["Where two minima follow each other on the path, the saddle between them wasn't located. They can differ in conformation or in bonding.", "In rev-vdW-DF2 the atoms' moments differ much from r²SCAN+rVV10's in saddle 1."], "states": {"about": "All of these are r²SCAN+rVV10's, unless a key names another method. An atom's number is its place in the cell, and a bonded neighbour is any atom within about 1.3 times the sum of the covalent radii, which at a saddle can be a mere contact. Energies count from the surface before the step, with any arriving gas far away. An imaginary wavenumber is from DFT's curvature along a direction that the optimiser's model gave, so its size is a lower limit. Stiff vibrations are the harmonic ones above 1300 cm⁻¹, of the atoms around the reacting bonds alone. Atoms' moments are Hirshfeld's. A slab's gap and edges are those of the whole thin slab at its k-points, surface states and underside included, so they aren't the material's own. Those points omit Γ, so they can overstate even the slab's gap, and serve only to compare states. Where a molecule has no bound empty level, its LUMO is a state of its box. The dipole is the whole cell's, and is positive where its positive end is on top.", "in_order": [{"state": "the surface before the step", "is": "a minimum", "energy_eV": 0.0, "lengths_Å": {"N118–N120": 3.36, "N118–Ga6": 1.99, "N118–Ga7": 1.92, "N118–Ga10": 1.95, "N120–Ga4": 1.91, "N120–Ga6": 1.98, "N120–Ga8": 1.95}, "bonded_neighbours_Å": {"Ga4": "N120 1.91, N16 1.94, N18 2.00, N14 2.15", "Ga6": "N120 1.98, N118 1.99, N20 2.03, N16 2.35, N17 2.40", "Ga7": "N118 1.92, N17 1.93, N22 2.00, N19 2.10", "Ga8": "N20 1.93, N120 1.95, N21 1.97, N18 1.98", "Ga10": "N20 1.92, N118 1.95, N22 1.97, N24 2.06", "N118": "Ga7 1.92, Ga10 1.95, Ga6 1.99", "N120": "Ga4 1.91, Ga8 1.95, Ga6 1.98"}, "bader_charges_e": {"Ga4": 1.58, "Ga6": 1.6, "Ga7": 1.59, "Ga8": 1.6, "Ga10": 1.59, "N118": -1.46, "N120": -1.47}, "gap_eV": {"r²SCAN+rVV10": 0.9, "HSE06-D3(BJ)": 1.73}, "band_edges_from_the_vacuum_eV": {"r²SCAN+rVV10": {"highest_filled": -5.43, "lowest_empty": -4.54}, "HSE06-D3(BJ)": {"highest_filled": -5.91, "lowest_empty": -4.18}}, "dipole_e_Å": 0.6}, {"state": "the path's start", "is": "a minimum", "energy_eV": 0.0, "lengths_Å": {"N118–N120": 3.36, "N118–Ga6": 1.99, "N118–Ga7": 1.92, "N118–Ga10": 1.95, "N120–Ga4": 1.91, "N120–Ga6": 1.98, "N120–Ga8": 1.95}}, {"state": "saddle 1", "is": "a saddle", "energy_eV": 2.64, "lengths_Å": {"N118–N120": 2.1, "N118–Ga6": 1.95, "N118–Ga7": 3.36, "N118–Ga10": 1.98, "N120–Ga4": 2.1, "N120–Ga6": 2.16, "N120–Ga8": 1.93}, "angles_deg": {"Ga6–N118–N120": 65, "Ga7–N118–N120": 135, "Ga10–N118–N120": 104, "Ga4–N120–N118": 135, "Ga6–N120–N118": 54, "Ga8–N120–N118": 101}, "imaginary_wavenumber_per_cm": 388, "bonded_neighbours_Å": {"Ga4": "N18 1.97, N16 2.01, N120 2.10, N14 2.43", "Ga6": "N118 1.95, N20 1.98, N16 2.04, N17 2.12, N120 2.16", "Ga7": "N17 1.88, N19 1.89, N22 1.89", "Ga8": "N120 1.93, N21 1.93, N20 1.94, N18 1.97", "Ga10": "N20 1.92, N118 1.98, N22 2.03, N24 2.06", "N118": "Ga6 1.95, Ga10 1.98", "N120": "Ga8 1.93, Ga4 2.10, Ga6 2.16"}, "bader_charges_e": {"Ga4": 1.3, "Ga6": 1.64, "Ga7": 1.58, "Ga8": 1.6, "Ga10": 1.55, "N118": -1.0, "N120": -1.13}, "moments_muB": {"cell": 0.0, "Ga5": 0.43, "N118": -0.29, "Ga4": -0.25}, "gap_eV": {"r²SCAN+rVV10": 0.55, "HSE06-D3(BJ)": 0.87}, "dipole_e_Å": 0.49}, {"state": "intermediate 1", "is": "a minimum", "energy_eV": 0.14, "lengths_Å": {"N118–N120": 1.15, "N118–Ga6": 2.21, "N118–Ga7": 4.62, "N118–Ga10": 3.41, "N120–Ga4": 3.2, "N120–Ga6": 2.87, "N120–Ga8": 2.23}}, {"state": "saddle 2", "is": "a saddle", "energy_eV": 0.15, "lengths_Å": {"N118–N120": 1.14, "N118–Ga6": 2.39, "N118–Ga7": 4.83, "N118–Ga10": 3.46, "N120–Ga4": 3.25, "N120–Ga6": 2.99, "N120–Ga8": 2.2}, "angles_deg": {"Ga6–N118–N120": 110, "Ga7–N118–N120": 117, "Ga10–N118–N120": 75, "Ga4–N120–N118": 76, "Ga6–N120–N118": 49, "Ga8–N120–N118": 119}, "imaginary_wavenumber_per_cm": 77, "stiff_vibrations_per_cm": [1933], "bonded_neighbours_Å": {"Ga4": "N18 1.96, N14 2.01, N16 2.02", "Ga6": "N20 1.90, N16 1.95, N17 1.98, N118 2.39", "Ga7": "N19 1.87, N22 1.88, N17 1.90", "Ga8": "N21 1.89, N18 1.90, N20 1.90, N120 2.20", "Ga10": "N24 2.13, N22 2.14, N20 2.14", "N118": "N120 1.14, Ga6 2.39", "N120": "N118 1.14, Ga8 2.20"}, "bader_charges_e": {"Ga4": 1.11, "Ga6": 1.48, "Ga7": 1.57, "Ga8": 1.63, "Ga10": 0.68, "N118": -0.2, "N120": -0.26}, "moments_muB": {"cell": -2.0, "Ga4": -0.53, "N120": -0.3, "N118": -0.25, "Ga6": -0.22}, "gap_eV": {"r²SCAN+rVV10": 0.85, "HSE06-D3(BJ)": 1.27}, "dipole_e_Å": 0.64}, {"state": "intermediate 2", "is": "a minimum", "energy_eV": -0.24, "lengths_Å": {"N118–N120": 1.09, "N118–Ga6": 4.54, "N118–Ga7": 6.33, "N118–Ga10": 4.11, "N120–Ga4": 3.81, "N120–Ga6": 3.81, "N120–Ga8": 2.35}, "stiff_vibrations_per_cm": [2370], "bonded_neighbours_Å": {"Ga4": "N18 1.96, N16 1.99, N14 2.03", "Ga6": "N20 1.96, N16 1.99, N17 2.03", "Ga7": "N19 1.87, N22 1.88, N17 1.89", "Ga8": "N21 1.87, N20 1.88, N18 1.88, N120 2.35", "Ga10": "N20 2.11, N22 2.15, N24 2.15", "N118": "N120 1.09", "N120": "N118 1.09, Ga8 2.35"}, "bader_charges_e": {"Ga4": 1.09, "Ga6": 1.09, "Ga7": 1.57, "Ga8": 1.65, "Ga10": 0.68, "N118": 0.13, "N120": -0.18}, "moments_muB": {"cell": 0.0, "Ga4": -0.49, "Ga6": 0.49}, "gap_eV": {"r²SCAN+rVV10": 0.97, "HSE06-D3(BJ)": 1.39}, "dipole_e_Å": 0.79}, {"state": "the path's end", "is": "no minimum, but the point to which the atoms were dragged", "energy_eV": 0.01, "lengths_Å": {"N118–N120": 1.09, "N118–Ga6": 5.55, "N118–Ga7": 7.07, "N118–Ga10": 5.04, "N120–Ga4": 4.68, "N120–Ga6": 4.68, "N120–Ga8": 3.72}}, {"state": "the surface after the step", "is": "a minimum", "bonded_neighbours_Å": {"Ga4": "N18 1.97, N16 1.99, N14 2.04", "Ga6": "N20 1.97, N16 1.99, N17 2.03", "Ga7": "N19 1.87, N22 1.88, N17 1.89", "Ga8": "N21 1.86, N18 1.87, N20 1.87", "Ga10": "N20 2.11, N24 2.15, N22 2.16"}, "bader_charges_e": {"Ga4": 1.09, "Ga6": 1.09, "Ga7": 1.57, "Ga8": 1.58, "Ga10": 0.68}, "moments_muB": {"cell": 0.0, "Ga4": -0.5, "Ga6": 0.5}, "gap_eV": {"r²SCAN+rVV10": 0.96, "HSE06-D3(BJ)": 1.38}, "band_edges_from_the_vacuum_eV": {"r²SCAN+rVV10": {"highest_filled": -5.02, "lowest_empty": -4.06}, "HSE06-D3(BJ)": {"highest_filled": -5.13, "lowest_empty": -3.75}}, "dipole_e_Å": 0.64}, {"state": "the leaving gas", "is": "a molecule of N₂", "lengths_Å": {"N118–N120": 1.09}, "stiff_vibrations_per_cm": [2429], "bonded_neighbours_Å": {"N118": "N120 1.09", "N120": "N118 1.09"}, "bader_charges_e": {"N118": 0.0, "N120": 0.0}, "homo_lumo_gap_eV": {"r²SCAN+rVV10": 9.16, "HSE06-D3(BJ)": 10.84}}]}, "structures": {"about": "Positions in Å of the reacting groups and the atoms that hold them, with the vacuum along +z. The slab is periodic in its plane, so two bonded atoms may be printed a cell apart. The minima and saddles are r²SCAN+rVV10's.", "the path's start": "Ga4 6.21 1.86 16.57; Ga6 3.87 3.49 16.95; Ga7 1.22 4.81 16.57; Ga8 6.35 4.57 16.44; Ga10 3.58 6.18 16.52; N14 7.30 0.13 15.94; N16 4.43 1.46 15.91; N17 1.81 3.18 15.73; N18 7.44 3.13 15.64; N19 -0.81 4.89 16.04; N20 4.62 4.83 15.63; N21 7.30 6.17 15.78; N22 1.85 6.47 15.64; N24 4.64 7.88 16.04; N118 2.74 4.91 17.75; N120 5.68 3.28 17.73", "saddle 1": "Ga4 6.22 2.00 16.80; Ga6 3.81 3.37 16.58; Ga7 0.89 4.79 16.18; Ga8 6.33 4.69 16.35; Ga10 3.77 6.08 16.58; N14 7.36 0.05 15.89; N16 4.45 1.54 15.97; N17 1.84 3.22 15.81; N18 7.37 3.15 15.68; N19 -0.98 4.85 15.95; N20 4.61 4.78 15.45; N21 7.28 6.25 15.71; N22 1.90 6.35 15.84; N24 4.67 7.86 16.03; N118 3.71 4.70 18.00; N120 5.55 3.71 17.81", "saddle 2": "Ga4 6.43 1.54 16.58; Ga6 3.73 3.18 16.44; Ga7 0.86 4.83 16.15; Ga8 6.37 4.71 16.28; Ga10 3.70 6.37 16.89; N14 7.40 -0.01 15.76; N16 4.53 1.49 15.91; N17 1.83 3.22 15.85; N18 7.30 3.12 15.82; N19 -1.00 4.87 15.91; N20 4.54 4.76 15.75; N21 7.28 6.26 15.69; N22 1.89 6.35 15.75; N24 4.73 7.94 15.89; N118 4.88 3.54 18.50; N120 5.80 4.20 18.34", "the surface after the step": "Ga4 6.38 1.60 16.60; Ga6 3.69 3.14 16.60; Ga7 0.86 4.83 16.14; Ga8 6.39 4.72 16.07; Ga10 3.74 6.32 16.93; N14 7.39 0.02 15.80; N16 4.52 1.48 15.88; N17 1.82 3.23 15.81; N18 7.33 3.12 15.80; N19 -1.00 4.88 15.91; N20 4.54 4.73 15.80; N21 7.30 6.29 15.66; N22 1.91 6.35 15.79; N24 4.72 7.93 15.91"}, "notes_on_the_results": {"doubts": ["The total spin changes between saddle 1 and intermediate 1. The crossing between the spin states wasn't calculated, and may lie higher or slow the step.", "The total spin changes between saddle 2 and intermediate 2. The crossing between the spin states wasn't calculated, and may lie higher or slow the step.", "The program warned of the electronic state or energy of intermediate 1 (changed order, unconfirmed state).", "The program warned of the electronic state or energy of saddle 2 (changed order, unconfirmed state).", "The program warned of the electronic state or energy of intermediate 2 (unconfirmed state).", "The program warned of the electronic state or energy of the path's end (unconfirmed state)."]}, "run_times": ["relaxations with the learned potential PET-MAD and D3(BJ) (120 atoms): 41 s on 8 vCPUs (Intel Xeon).", "search for the step's paths with the learned potential PET-MAD and D3(BJ) (120 atoms): 1,767 s on 16 vCPUs (Intel Xeon).", "r²SCAN+rVV10 relaxation in our DFT code, with the learned potential PET-MAD choosing the steps, 2 runs (118 to 120 atoms): 133 to 576 s each on 16 vCPUs (AMD EPYC).", "r²SCAN+rVV10 single point in our DFT code, with a search for lower electronic states, 9 runs (118 to 120 atoms): 212 to 2,477 s each on 16 vCPUs (AMD EPYC, Intel Xeon).", "r²SCAN+rVV10 search for saddles and their ends in our DFT code, with the learned potential PET-MAD choosing the steps (120 atoms): 13,025 s on 16 vCPUs (AMD EPYC).", "r²SCAN+rVV10 relaxation of a molecule in our DFT code, with the learned potential PET-MAD choosing the steps (2 atoms): 25 s on 8 vCPUs (Intel Xeon).", "r²SCAN+rVV10 single point of a molecule in our DFT code, with a search for lower electronic states (2 atoms): 21 s on 8 vCPUs (Intel Xeon).", "rev-vdW-DF2 single point of a molecule in our DFT code, with a search for lower electronic states (2 atoms): 18 s on 8 vCPUs (AMD EPYC).", "RPBE single point of a molecule in our DFT code, with a search for lower electronic states (2 atoms): 10 s on 8 vCPUs (AMD EPYC).", "HSE06-D3(BJ) single point of a molecule in our DFT code, with a search for lower electronic states (2 atoms): 14 s on 8 vCPUs (AMD EPYC).", "rev-vdW-DF2 single point in our DFT code, with a search for lower electronic states (120 atoms): 134 s on 16 vCPUs (AMD EPYC).", "RPBE single point in our DFT code, with a search for lower electronic states (120 atoms): 116 s on 16 vCPUs (AMD EPYC).", "HSE06-D3(BJ) single point in our DFT code, with a search for lower electronic states (120 atoms): 27 s on one H200.", "rev-vdW-DF2 single points on 4 structures in our DFT code, with a search for lower electronic states (120 atoms): 1,697 s on 16 vCPUs (Intel Xeon).", "RPBE single points on 4 structures in our DFT code, with a search for lower electronic states (120 atoms): 1,458 s on 16 vCPUs (Intel Xeon).", "HSE06-D3(BJ) single points on 4 structures in our DFT code, with a search for lower electronic states (120 atoms): 114 s on one H200.", "r²SCAN+rVV10 force constants by finite differences in our DFT code, 5 runs (118 to 120 atoms): 1,377 to 11,950 s each on 16 vCPUs (AMD EPYC, Intel Xeon).", "r²SCAN+rVV10 force constants by finite differences in our DFT code (2 atoms): 47 s on 8 vCPUs (AMD EPYC)."]}